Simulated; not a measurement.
{"formula": "Ba3CoSb2O9", "space_group": "P-3m1", "property": "dielectric response", "method": {"name": "r²SCAN+U (U = 2.3 eV on Co) finite displacements for the vibrations and the Born charges, by forces and Berry phases, and PBEsol+U (U = 3.32 eV on Co) perturbation theory for the electronic permittivity, at 0 K, in its magnetic order and averaged over that order's domains", "program": "dft", "known_error": "In our tests on magnetic insulators, nearly all with a U, PBEsol's electronic permittivity on its own structures was typically 17% above the measured one (17 crystals, whose mean errors ran from 5 to 40%), and in CrN, where it stood in as it does here, both permittivities were about 35% above those of one measured film."}, "notes": ["The indices and the reflectance, at normal incidence, hold well below the gap and above the vibrations, and the polarisability is by Clausius and Mossotti's relation. A single permittivity is a mean over directions, and the single index and the reflectance follow from the mean electronic permittivity. The principal indices are listed lowest first, and the birefringence is their spread.", "Tensors have x along a and y in the plane of a and b, and a Born tensor is that of the atom at its site's listed position, with a row for each direction of the field. An element's sites are numbered in the structure's order.", "The listed frequencies are harmonic, at Γ and transverse, with each degenerate set given once. Stability away from Γ wasn't calculated.", "The values leave out spin–orbit coupling.", "The remaining notes are on the crystal's structure and ground state.", "In our tests on oxides, the gap in r²SCAN with a U missed measured ones by 0.5 eV on average, and was about as often too wide as too narrow.", "r²SCAN+U can choose the wrong magnetic order, or give one to a crystal that really has none."], "caution": "Some of these results are doubtful; see the notes after them.", "structure": {"cell": {"a": 5.777, "c": 7.121}, "sites": [["Ba", "1a", 0, 0, 0], ["Ba", "2d", "1/3", "2/3", 0.3447], ["Co", "1b", 0, 0, 0.5], ["Sb", "2d", "1/3", "2/3", 0.8283], ["O", "3e", 0.5, 0, 0], ["O", "6i", 0.1708, 0.8292, 0.6779]], "relaxed_in": "r²SCAN+U (U = 2.3 eV on Co)", "starting_structure": "a calculated one from the Alexandria database"}, "values": {"static_permittivity": 19.0, "electronic_permittivity": 5.23, "ionic_permittivity": 13.8, "refractive_index": 2.29, "principal_refractive_indices": [2.277, 2.277, 2.309], "birefringence": 0.032, "reflectance_below_the_gap": 0.153, "electronic_polarisability_Å3_per_formula_unit": 28.8, "static_permittivity_tensor": [[19.3, 0, 0], [0, 19.3, 0], [0, 0, 18.6]], "electronic_permittivity_tensor": [[5.19, 0, 0], [0, 5.19, 0], [0, 0, 5.33]], "born_charges_e": [{"site": "Ba1", "mean": 2.73, "tensor": [[2.79, 0, 0], [0, 2.79, 0], [0, 0, 2.62]]}, {"site": "Ba2", "mean": 2.78, "tensor": [[2.76, 0, 0], [0, 2.76, 0], [0, 0, 2.82]]}, {"site": "Co", "mean": 2.65, "tensor": [[2.49, 0, 0], [0, 2.49, 0], [0, 0, 2.97]]}, {"site": "Sb", "mean": 4.96, "tensor": [[4.99, 0, 0], [0, 4.99, 0], [0, 0, 4.88]]}, {"site": "O1", "mean": -2.47, "tensor": [[-1.78, 0, 0], [0, -3.18, -1.03], [0, -1.08, -2.44]]}, {"site": "O2", "mean": -2.24, "tensor": [[-2.39, 0.29, -0.38], [0.29, -2.06, 0.22], [-0.41, 0.24, -2.28]]}], "infrared_active_frequencies_cm-1": [104, 110, 142, 142, 149, 203, 206, 233, 266, 299, 356, 374, 475, 596, 619, 709], "permittivity_that_each_adds": [0.12, 0.91, 1.1, 1.15, 0.69, 1.57, 1.24, 2.05, 2.79, 1.18, 0.0, 0.07, 0.04, 0.33, 0.56, 0.0], "other_optical_frequencies_cm-1": [105, 113, 144, 164, 171, 242, 260, 283, 339, 407, 574, 728], "highest_polar_longitudinal_frequency_cm-1": 711}, "ground_state": {"method": "r²SCAN+U", "program": "dft", "energy_above_hull_meV_per_atom": 0, "magnetic_order": "antiferromagnetic"}, "notes_on_the_results": {"notes": ["Perturbation theory here doesn't take r²SCAN with spin, so the electronic permittivity is PBEsol+U's, on the same structure. HSE06 gave no electronic permittivity. The response to a field didn't converge with the k-points of our usual mesh, and no finer one was run. So PBEsol stood in for HSE06, with a U of 3.32 eV on Co. In our tests PBEsol+U's value was 8 to 34% above HSE06's in seven magnets, and 81% in one with a narrow gap, so it doesn't compare well with another crystal's in HSE06.", "Of the 13.8 that the ions add to the mean permittivity, 2.79 comes from the vibration at 266 cm⁻¹ (kinetic energy 77% O and 21% Sb), 2.05 from that at 233 cm⁻¹ (91% O) and 1.57 from that at 203 cm⁻¹ (71% Co and 19% O). The lowest vibration that adds 0.1 or more is at 104 cm⁻¹ (88% Ba), and adds 0.12. The polar vibrations' mean frequency, weighted by what each adds and taken over inverse squares, is 188 cm⁻¹.", "The lowest optical vibration's kinetic energy is 88% Ba, and the highest one's 95% O.", "With so narrow a gap the electronic permittivity can be far off.", "The structure's symmetry forbids piezoelectricity.", "A comparison in PBEsol, with a U of 3.32 eV on Co, on the crystal relaxed again, gave no result. In PBEsol+U the least direct gap is only 0.26 eV, under our limit of 0.3 eV, below which the response to a field may not be converged. That relaxation, and any run in PBEsol with phonons or Berry phases, count in this record's times, but not in its values.", "A separate calculation in HSE06, on the structure that is given, and free to go on to a finer k-mesh, gave a mean electronic permittivity of 4.23."]}, "run_times": {"this_property": ["r²SCAN+U finite-difference Γ-point phonons with their ground state (30 atoms, 60 k-points, spin-polarised): 45 min on 16 vCPUs (Intel Xeon).", "r²SCAN+U single point with Berry-phase polarisation, 28 runs (30 atoms, 7×7×7 k-mesh, spin-polarised): 2.8 to 10 min each on 16 vCPUs (Intel Xeon), summing to 3.2 h.", "HSE06 single point (30 atoms, 24 k-points, spin-polarised): 23 min on 16 vCPUs (Intel Xeon).", "HSE06 DFPT permittivity and Born charges with their ground state (30 atoms, 24 k-points, spin-polarised): 2.4 h on 32 vCPUs (Intel Xeon).", "PBEsol+U single point, 2 runs (30 atoms, 24 k-points, spin-polarised): 18 to 43 s each on 4 vCPUs (Intel Xeon).", "PBEsol+U single point, 3 runs (30 atoms, spin-polarised): from 24 s (128 k-points) to 42 s (108 k-points) on 16 vCPUs, summing to 99 s.", "PBEsol+U search for the lowest filling of the orbitals (30 atoms, 9 k-points, spin-polarised, light settings): 84 s on 4 vCPUs (Intel Xeon).", "PBEsol+U single point with band energies, 4 runs (30 atoms, 108 k-points, spin-polarised): from 24 s (bands at 12 k-points) to 81 s (bands at 103 k-points) on 16 vCPUs, summing to 2.9 min.", "PBEsol+U DFPT permittivity and Born charges with their ground state (30 atoms, 108 k-points, further k-points of its own for the field's response, spin-polarised): 18 min on 16 vCPUs (Intel Xeon).", "PBEsol+U relaxation (30 atoms, 45 k-points, spin-polarised, 6 steps): 35 s on 16 vCPUs (Intel Xeon).", "Together these used 152 vCPU-hours."]}}